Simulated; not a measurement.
{"formula": "Pd2Te3", "space_group": "P-3m1", "property": "surface energy and work function", "of": {"face": "(0 0 0 1)", "terminations": ["Te, with Pd at 1.35 Å and Te at 2.70 Å beneath it as cut", "Te, with Pd at 1.34 Å and Te at 2.78 Å beneath it as cut"]}, "method": {"name": "r²SCAN+rVV10 on a slab", "program": "dft", "known_error": "In our r²SCAN tests, work functions were 0.2 eV too low on average and up to 0.7 (37 faces of 16 crystals), and five elements' mean surface energies within 21% of measurement; compounds' are untested."}, "notes": ["The surface stress is rough: in our test on one face of a metal, it went from 0.8 to 1.9 N/m with the mesh and the thickness.", "Layers, chains or molecules can stay where the learned potential left them, with forces under the limit, so the outer atoms' moves are unsure.", "The cut breaks no bond between nearest neighbours.", "The slab's two sides differ, so its energy and stress are their means, and any pair of numbers is in the order of the terminations.", "The slab is bare and stoichiometric. A learned potential (PET-OMat) chose its cut and starting positions, from which r²SCAN+rVV10 relaxed it, with its middle held. A reconstruction may have been missed, and no other thickness was tried.", "The values leave out spin–orbit coupling."], "caution": "The crystal's structure or ground state is in some doubt; see the notes after the results.", "values": {"mean_surface_energy_J_per_m2": 0.4, "cleavage_energy_meV_per_A2": 49.4, "work_function_eV": [4.89, 4.9], "mean_tensile_surface_stress_averaged_over_directions_N_per_m": 0.8, "outer_atoms_move_out_from_slab_middle_A": [{"Te": 0.01}, {"Te": -0.02}]}, "structure": {"cell": {"a": 4.097, "c": 15.978}, "sites": [["Pd", "1a", 0, 0, 0], ["Pd", "1b", 0, 0, 0.5], ["Pd", "2c", 0, 0, 0.1832], ["Te", "2d", "1/3", "2/3", 0.0926], ["Te", "2d", "1/3", "2/3", 0.4154], ["Te", "2d", "1/3", "2/3", 0.7331]], "relaxed_in": "r²SCAN+rVV10", "starting_structure": "a calculated one from the Open Quantum Materials Database", "slab": {"atoms": 10, "thickness_A": 16.0, "surface_cell": {"a": 4.1, "b": 4.1, "gamma": 120.0}}}, "ground_state": {"method": "r²SCAN+rVV10", "program": "dft", "energy_above_hull_meV_per_atom": 13, "magnetic_order": "none"}, "notes_on_the_results": {"notes": ["The remaining notes are on the crystal's structure and ground state.", "Only estimates put some other structures of this formula higher, so one may still be lower. They rest on stored DFT results in the DFT code's r²SCAN, shifted by a fit to the scale of the DFT code's r²SCAN+rVV10. Only the shift depends on structures that a learned potential relaxed."]}, "run_times": {"this_property": ["The learned potential PET-OMat, first guess at the structure, which DFT may not use (10 atoms): 9 s on 4 vCPUs (AMD EPYC).", "The learned potential PET-OMat, screening and relaxations of candidate slabs, 3 runs (at most 112 atoms): from 68 s (1 face) to 4.0 min (14 faces) on 16 vCPUs (AMD EPYC), summing to 8.1 min.", "r²SCAN+rVV10 relaxation in a fixed cell, 4 runs (cell with vacuum): from 11 s (10 atoms, 81 k-points, 4 steps) to 3.6 min (60 atoms, 15 k-points, 7 steps) on 16 vCPUs (AMD EPYC), summing to 6.4 min.", "r²SCAN+rVV10 single point (10 atoms, 196 k-points, cell with vacuum): 32 s on 4 vCPUs (AMD EPYC).", "r²SCAN+rVV10 single point, 7 runs: from 13 s (10 atoms, 980 k-points) to 2.5 min (60 atoms, 28 k-points, cell with vacuum) on 16 vCPUs (AMD EPYC), summing to 8.0 min.", "Together these used 6.0 vCPU-hours.", "These runs were for 4 cuts of its faces together."]}}